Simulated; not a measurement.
{"formula": "CaMg3(CO3)4", "space_group": "R32", "property": "Bader charges", "method": {"name": "r²SCAN, with Bader's analysis of the density", "program": "our DFT code", "known_error": "In our tests on over 100 crystals, our DFT code's and VASP's mean charges of an element differed by 0.01 e in the median, and by about 0.3 e at most, in perchlorates, where our DFT code's match a calculation with all the electrons."}, "notes": ["A Bader charge is not an oxidation state: in a salt it's usually smaller, and in an alloy it also counts how the atoms share the space.", "Our own script averages the atoms' charges, and gives any maximum of the density on a bond between two like atoms of a non-metal or metalloid to those atoms.", "The remaining notes are on the crystal's structure and ground state.", "The gap in r²SCAN is typically 20 to 30% too narrow, by our tests."], "values": {"mean_charges_e": {"Ca": 1.67, "Mg": 1.78, "C": 2.4, "O": -1.39}, "mean_basin_volumes_Å3": {"Ca": 12.1, "Mg": 4.7, "C": 2.8, "O": 13.8}}, "structure": {"cell": {"a": 9.506, "c": 7.773}, "sites": [["Ca", "3a", 0, 0, 0], ["Mg", "9d", 0.5439, 0, 0], ["C", "3b", 0, 0, 0.5], ["C", "9e", 0.4553, 0, 0.5], ["O", "9e", 0.5909, 0, 0.5], ["O", "9e", 0.8649, 0, 0.5], ["O", "18f", 0.0106, 0.2088, 0.1826]], "relaxed_in": "r²SCAN", "starting_structure": "a measured one from the Crystallography Open Database"}, "ground_state": {"method": "r²SCAN", "program": "our DFT code", "energy_above_hull_meV_per_atom": 5, "magnetic_order": "none"}, "run_times": {"this_property": ["Our DFT code, r²SCAN single point with Bader charges (20 atoms, 6×6×6 k-mesh): 21 s on 4 vCPUs (AMD EPYC)."]}}